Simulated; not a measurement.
{"formula": "LaMgSi2", "space_group": "I4_1/amd", "property": "electron–phonon coupling and superconductivity", "method": {"name": "Harmonic phonons and their coupling to the electrons by linear response in r²SCAN, without spin–orbit coupling, and then the isotropic Eliashberg equations, with an assumed μ* of 0.13, the conventional value (arXiv:cond-mat/9604124), which we take at the phonons' root mean square energy", "program": "dft", "known_error": "In our tests on 39 superconductors it gave 0.3 to 5.5 times the measured transition temperature, and typically 1.3 times, on 20 its λ was typically 1.5 times the value inferred from experiment, and a few metals that hardly superconduct, or don't, got transitions of up to 12 K."}, "notes": ["The mesh of phonons stands for a supercell 13 Å wide. The electrons' smearing of 0.4 eV, with which the phonons were calculated, can hide a weak charge-density wave. For the sums over the Fermi surface, the phonons and their coupling were interpolated onto a much denser mesh.", "A transition temperature of zero means that none was found down to 0.1 K."], "caution": "Some of these results are doubtful; see the notes after them.", "structure": {"origin_choice": 2, "cell": {"a": 4.331, "c": 36.938}, "sites": [["La", "8e", 0, 0.25, 0.2982], ["Mg", "8e", 0, 0.25, 0.125], ["Si", "8e", 0, 0.25, 0.7641], ["Si", "8e", 0, 0.25, 0.8271]], "relaxed_in": "r²SCAN", "starting_structure": "a calculated one from the Materials Project"}, "values": {"electron_phonon_coupling_lambda": 0.25, "lambda_by_the_element_that_moves": {"La": 0.06, "Mg": 0.05, "Si": 0.14}, "three_lowest_branches_share_of_lambda_percent": 5, "most_strongly_coupled_share_of_the_zone_that_gives_half_of_lambda_percent": 44, "superconducting_temperature_K": 0.0, "superconducting_temperature_at_other_mu_star_K": {"0.10": 0, "0.16": 0}, "superconducting_temperature_anisotropic_K": 0.0, "sommerfeld_coefficient_with_phonon_enhancement_mJ_per_K2_per_mol_of_formula_units": 2.4, "states_of_both_spins_at_fermi_level_per_eV_per_atom": 0.2, "plasma_energy_eV": 3.1, "root_mean_square_fermi_speed_1e6_m_per_s": 0.63, "coupling_weighted_logarithmic_mean_phonon_energy_meV": 21, "coupling_weighted_root_mean_square_phonon_energy_meV": 25, "lambda_times_mean_square_phonon_energy_meV2": 160, "phonon_energy_below_which_half_of_lambda_lies_meV": 22, "highest_phonon_energy_meV": 56}, "ground_state": {"method": "r²SCAN", "program": "dft", "energy_above_hull_meV_per_atom": 0, "magnetic_order": "none"}, "notes_on_the_results": {"notes": ["The density of states is averaged over much less than 0.1 eV, and a mean over that range differs from it.", "With an eighth of the points on the mesh for the Fermi surface, λ comes out 1% lower. The full mesh's density of states is within 3% of the converged one. The phonons' own mesh wasn't refined. The phonons were calculated directly at none of the wavevectors that would double the primitive cell, so an instability there could be missed."]}, "run_times": {"this_property": ["r²SCAN single point, 2 runs (16 atoms): 9 s (49 k-points) and 21 s (256 k-points) on 4 vCPUs (Intel Xeon).", "r²SCAN relaxation (16 atoms, 121 k-points, 2 steps): 10 s on 16 vCPUs (Intel Xeon).", "r²SCAN DFPT electron–phonon coupling with its ground state, Boltzmann resistivity and Eliashberg equations (16 atoms, 243 k-points, 9-point q-mesh, 4,608-point fine k- and q-mesh): 53 min on 60 vCPUs (Intel Xeon).", "Together these used 53 vCPU-hours."]}}